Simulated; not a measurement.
{"formula": "SrAu2Zn3", "space_group": "P6/mmm", "property": "Mössbauer parameters", "of": {"nucleus": "197Au"}, "method": {"name": "r²SCAN", "program": "dft", "known_error": "Those of linear gold(I) were 11 to 38% too small, and those of square-planar gold(III) up to 1.9 mm/s off, most of all where the measured one is near zero."}, "notes": ["Spin–orbit coupling is left out, which can move the gradients at and beside Au. In our tests it moved some heavy elements' by next to nothing, and Bi's in Bi₂Se₃ by over half.", "The line was fitted to shifts from −1.47 to +2.45 mm/s, so one outside that range may be further off."], "values": {"sites": {"Au": {"isomer_shift_mm_per_s": null, "quadrupole_splitting_mm_per_s": -1.35, "Vzz_1e21_V_per_m2": -12.7, "asymmetry": 0, "Vzz_axis": "along c"}}}, "structure": {"cell": {"a": 5.572, "c": 4.337}, "sites": [["Sr", "1a", 0, 0, 0], ["Au", "2c", "1/3", "2/3", 0], ["Zn", "3g", 0.5, 0, 0.5]], "relaxed_in": "r²SCAN", "starting_structure": "a calculated one from the Alexandria database"}, "ground_state": {"method": "r²SCAN", "program": "dft", "energy_above_hull_meV_per_atom": 31, "magnetic_order": "none"}, "notes_on_the_results": {"notes": ["The parameters are for atoms at rest. Velocities are for the γ ray of 77.3 keV. The splitting has the sign of eQVzz, for the ground level's tabulated quadrupole moment Q of +547 mb (Stone, IAEA, INDC(NDS)-0833, 2021).", "At Au the isomer shift comes out as +3.81 mm/s.", "By Löwdin's projections in the DFT code, Au's d orbitals hold 9.73 electrons, and dxy + dx²−y² − (dxz + dyz)/2 − dz² is +0.02, with z along the axis of Vzz. These counts move charge from anions to cations, so they compare only between sites with like neighbours, and to about 0.03 electron. A positive imbalance makes Vzz more positive, but uneven p orbitals, which aren't counted, often outweigh it.", "The isomer shift is against a source in Pt, from the density at the nucleus by a straight line that is fitted to the measured shifts of 12 sites. It misses those by nearly a fifth of their range, so the shift isn't given as a value."]}, "run_times": {"this_property": ["r²SCAN single point with electric field gradients (6 atoms, 4,275 k-points): 42 s on 4 vCPUs (Intel Xeon).", "r²SCAN single point with electric field gradients on a coarser k-mesh as a check (6 atoms, 2,160 k-points): 30 s on 4 vCPUs (Intel Xeon).", "r²SCAN single point (6 atoms, 972 k-points): 19 s on 4 vCPUs (AMD EPYC).", "Together these used 6.1 vCPU-minutes."]}}